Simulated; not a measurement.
{"formula": "C12H12CdCl2N2", "space_group": "C2/c", "property": "refractive index and optical absorption", "method": {"name": "r²SCAN+rVV10 by independent particles, moved to HSE06's gap, without excitons, local fields, phonons or spin–orbit coupling", "program": "dft", "known_error": "In our tests on 54 crystals with direct gaps over 1.2 eV, it missed the refractive index measured below the gap by 3% on average, while Abbe numbers were about a quarter too high, and absorption near the edge was often only half the measured."}, "notes": ["Local fields would lower the index and the absorption most for light polarised perpendicular to its chains.", "The onsets share the error of HSE06's gap. In our tests on 150 semiconductors to which it gave 1 to 4 eV, HSE06 missed the measured gap by 0.3 eV on average, and was up to about 1 eV too narrow in ionic ones.", "Coordinates of k are in the reciprocal axes of the conventional cell.", "The remaining notes are on the crystal's structure and ground state.", "The gap in r²SCAN+rVV10 is typically 20 to 30% too narrow, by our tests."], "structure": {"cell": {"a": 19.639, "b": 9.217, "c": 7.097, "beta": 105.62}, "sites": [["N", "8f", 0.0645, 0.2041, 0.3815], ["H", "8f", 0.0504, 0.1583, 0.8327], ["H", "8f", 0.1492, 0.3187, 0.5457], ["H", "8f", 0.1699, 0.1458, 0.0454], ["H", "8f", 0.2358, 0.2855, 0.3044], ["H", "8f", 0.2493, 0.0679, 0.8385], ["H", "8f", 0.2167, 0.4647, 0.3612], ["Cd", "4e", 0, 0.4136, 0.25], ["C", "8f", 0.0359, 0.0751, 0.3179], ["C", "8f", 0.0731, 0.053, 0.8786], ["C", "8f", 0.13, 0.2104, 0.4988], ["C", "8f", 0.1411, 0.0456, -0.0004], ["C", "8f", 0.172, 0.0886, 0.5606], ["C", "8f", 0.2457, 0.1026, 0.6889], ["Cl", "8f", 0.0826, 0.4174, 0.9959]], "relaxed_in": "r²SCAN+rVV10", "starting_structure": "a measured one from the Crystallography Open Database"}, "values": {"refractive_index_at_long_wavelengths": 1.83, "electronic_permittivity": 3.36, "refractive_index_at_589_nm": 1.9, "refractive_index_at_589_nm_by_polarisation": {"at 22° from c": 1.63, "along b": 1.89, "at 38° from a": 2.15}, "birefringence_at_long_wavelengths": 0.427, "birefringence_at_589_nm": 0.522, "abbe_number": 15, "onset_of_direct_absorption_at_1_per_μm_eV": 3.77, "onset_above_band_gap_eV": 0.09, "onset_of_direct_absorption_at_10_per_μm_eV": 3.97, "direct_absorption_at_589_nm_per_μm": 0, "efficiency_of_an_ideal_solar_cell_0.5_μm_thick_by_direct_absorption_percent": 0.4}, "ground_state": {"method": "r²SCAN+rVV10", "program": "dft", "energy_above_hull_meV_per_atom": 153, "magnetic_order": "none"}, "notes_on_the_results": {"notes": ["Every transition is moved up by 0.67 eV, which makes the least direct gap 3.69 eV, as in HSE06. That is also its band gap.", "The transition across r²SCAN+rVV10's least direct gap, at the zone-boundary point k = (1, 0, 0), is forbidden or nearly so: its Kane energy 2|p|²/m is under 0.01 eV. The first transition at that point whose mean Kane energy is 1 eV or more lies 0.46 eV higher.", "Some polarisation reaches 1 per μm at 3.75 eV, and at 3.93 eV all of them do, a spread of 0.19 eV. The first polarisation lies at 34° from a and the last at 21° from c, 87° apart.", "Up to 11 eV, the mean ε₂, smoothed, has peaks of 7.3 at 4.1 eV, 1.7 at 5.0 eV, 2.8 at 6.5 eV and 2.2 at 8.5 eV.", "The remaining notes are on the crystal's structure and ground state.", "Its volume ends 5% smaller than in the measured structure from which it began. The calculation leaves out thermal and zero-point expansion."]}, "run_times": {"this_property": ["HSE06 single point with band energies (58 atoms, 9 k-points, bands at 5 k-points): 55 s on 16 vCPUs (AMD EPYC).", "r²SCAN+rVV10 single point with independent-particle optics, 2 runs (58 atoms, 30 k-points): 34 s (1 k-point for the optics, 83 empty bands) and 12 min (146 empty bands) on 16 vCPUs (AMD EPYC).", "Together these used 3.7 vCPU-hours."]}}